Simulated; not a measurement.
{"formula": "Ta3N5", "space_group": "Cmcm", "property": "a dopant's or impurity's charge states, levels and formation energy", "of": {"defect": "Y on Ta's site", "site": ["Ta", "4c", 0, 0.1966, 0.25]}, "series": ["Guests on Ta's site in Ta3N5 (Cmcm)", "Y on Ta's site in different crystals"], "results": {"r²SCAN": {"method": {"name": "r²SCAN supercell at one k-point, searched from several starting structures in PBEsol, corrected for its size, and set against HSE06's band edges, with the energies of the states that are stable or nearly so from a larger supercell of 160 atoms", "program": "VASP 6.6.1 for the supercells and the alignment of the band edges, and our DFT code for the host's permittivities, gap in HSE06 and competing phases, with our own scripts for the search, the relaxations and the size correction", "known_error": "As it's run here, against 16 measured levels of s and p elements on a site (12 in Si or Ge), this method was 0.09 eV off on average, or 7% of the gap (34% at worst), where guessing mid-gap is 31% off. That passed our mark. It gave no value for 2 more. The tests of the method as it's run here weren't blind: the calculation, and our rules for which values count, were refined after results on those cases had been seen, though nothing was fitted to them. Formation energies were checked only for 8 interstitial 3d metals in Si, and were 0.43 eV (16%) from measured ones on average, and mostly too low.", "formation_energies": "They are VASP's, all shifted by under 0.01 eV, which is our DFT code's difference from it on single points at a charge of −2, each with its own elements. That is because VASP's PAW files here are lighter."}, "values": {"host_band_gap_in_HSE06_eV": 2.27, "stable_charges": null, "transition_levels": [{"charges": "+4/+3", "above_valence_band_eV": 0.18, "below_conduction_band_eV": 2.09}, {"charges": "+3/+2", "above_valence_band_eV": 0.36, "below_conduction_band_eV": 1.92}, {"charges": "+2/+1", "above_valence_band_eV": 0.84, "below_conduction_band_eV": 1.44}, {"charges": "+1/0", "above_valence_band_eV": null, "below_conduction_band_eV": null}, {"charges": "0/-2", "above_valence_band_eV": null, "below_conduction_band_eV": null}], "formation_energy_with_fermi_level_at_valence_band_top_eV": {"+4": 1.18, "+3": 1.36, "+2": 1.72, "+1": 2.56, "0": null, "-2": 5.1}, "formation_energy_with_fermi_level_in_mid_gap_eV": null, "growth_for_these_energies": {"chemical_potentials_from_elements_at_0_K_eV": {"Y": -3.52, "Ta": -1.74}, "in_equilibrium_with": ["solid Ta₃N₄ (structure from our own calculations)", "solid YTa₂N₄ from OQMD"]}, "unpaired_electrons": {"+4": 0, "+3": 1, "+2": 0, "+1": 1, "0": 0, "-2": 0}}, "bader_charges": {"method": "Bader's partition of r²SCAN's density in our DFT code, on VASP's structures and spins, in units of e. They are usually much smaller than formal charges.", "by_the_cell's_charge": {"+4": {"guest": 2.12, "atom_that_it_replaces": 2.73, "nearest_neighbours": [{"element": "N", "count": 7, "mean_charge": -1.59, "in_the_perfect_crystal": -1.61}]}, "+3": {"guest": 2.03, "atom_that_it_replaces": 2.73, "nearest_neighbours": [{"element": "N", "count": 6, "mean_charge": -1.26, "in_the_perfect_crystal": -1.63}]}, "+2": {"guest": 2.12, "atom_that_it_replaces": 2.73, "nearest_neighbours": [{"element": "N", "count": 6, "mean_charge": -1.63, "in_the_perfect_crystal": -1.63}]}, "+1": {"guest": 2.11, "atom_that_it_replaces": 2.73, "nearest_neighbours": [{"element": "N", "count": 6, "mean_charge": -1.64, "in_the_perfect_crystal": -1.63}]}, "−2": {"guest": 2.06, "atom_that_it_replaces": 2.73, "nearest_neighbours": [{"element": "N", "count": 6, "mean_charge": -1.64, "in_the_perfect_crystal": -1.63}]}}}, "second_code": {"method": "Our DFT code repeated the stable states in r²SCAN as single points on VASP's structures and spins, with its own PAW files and its own energies of the elements. It then searched each for a lower electronic state, with the spin free and the atoms held. The structures, the band edges, any change in a larger supercell and any hydrogen-like estimate are taken from the first calculation, so those aren't checked.", "levels_above_valence_band": {"(+4/+3)": {"VASP_eV": 0.18, "dft_eV": 0.1, "difference_as_percent_of_the_gap": -3.6}, "(+3/+2)": {"VASP_eV": 0.36, "dft_eV": 0.36, "difference_as_percent_of_the_gap": 0.2}, "(+2/+1)": {"VASP_eV": 0.84, "dft_eV": 0.89, "difference_as_percent_of_the_gap": 2.4}}, "search_by_charge": {"+4": "It found no state more than 0.05 eV lower.", "+3": "It found no state more than 0.05 eV lower.", "+2": "It found no state more than 0.05 eV lower.", "+1": "It found no state more than 0.05 eV lower.", "−2": "It found no state more than 0.05 eV lower."}}, "g0w0": {"method": "Our DFT code ran G₀W₀ from r²SCAN, without spin–orbit coupling, on the host's own cell, with a k-mesh of 4×4×2, and on the defect's closed shells, with the supercell's 80 sites and one k-point. A closed shell's quasiparticle gives the level with the atoms held, and our own code corrects that for the cell's size, taking its charge as a point. VASP's energy of the relaxation that follows is added where an electron leaves, and subtracted where one arrives. A level that takes several electrons at once is the mean of its steps. These levels weren't converged in the cell's size or checked against measurements, and a d or f level can depend strongly on the functional from which G₀W₀ starts.", "host's_gap_eV": 2.08, "levels": {"(+4/+3)": {"r²SCAN's_level_as_percent_of_HSE06's_gap": 8, "G₀W₀'s_level_above_its_valence_band_eV": 0.14, "as_percent_of_its_gap": 7, "steps": [{"from_charge": 4, "to_charge": 3, "G₀W₀'s_level_with_the_atoms_held_eV": 1.99, "r²SCAN's_relaxation_energy_eV": 1.18, "change_in_a_larger_supercell_eV": -0.68}]}}}}, "HSE06": {"method": {"name": "HSE06 supercell at one k-point, with the atoms relaxed from where r²SCAN left them after a search in PBEsol, and corrected for its size, with r²SCAN's changes of energy in a larger supercell of 160 atoms", "program": "Our DFT code, after the semilocal runs in VASP 6.6.1, with our own scripts for the search, the relaxations and the size correction", "known_error": "As it's run here, against 18 measured levels of s and p elements on a site (13 in Si or Ge), this method was 0.08 eV off on average, or 9% of the gap (36% at worst), and mostly too high, where guessing mid-gap is 32% off. That passed our mark. The tests of the method as it's run here weren't blind: the calculation, and our rules for which values count, were refined after results on those cases had been seen, though nothing was fitted to them."}, "values": {"host_band_gap_eV": 2.27, "stable_charges": null, "transition_levels": [{"charges": "+4/+3", "above_valence_band_eV": null, "below_conduction_band_eV": null}, {"charges": "+3/+2", "above_valence_band_eV": null, "below_conduction_band_eV": null}, {"charges": "+2/-2", "above_valence_band_eV": null, "below_conduction_band_eV": null}]}}, "DD-RSH-CAM": {"method": {"name": "DD-RSH-CAM supercell at one k-point, with the atoms relaxed from where r²SCAN left them after a search in PBEsol, and corrected for its size, with r²SCAN's changes of energy in a larger supercell of 160 atoms", "program": "Our DFT code, after the semilocal runs in VASP 6.6.1, with our own scripts for the search, the relaxations and the size correction", "known_error": "As it's run here, against 16 measured levels of s and p elements on a site (13 in Si or Ge), this method was 0.10 eV off on average, or 10% of the gap (42% at worst), and mostly too high, where guessing mid-gap is 31% off. That passed our mark. It gave no value for 2 more. The tests of the method as it's run here weren't blind: the calculation, and our rules for which values count, were refined after results on those cases had been seen, though nothing was fitted to them."}, "values": {"host_band_gap_eV": 2.31, "stable_charges": null, "transition_levels": [{"charges": "+4/+3", "above_valence_band_eV": null, "below_conduction_band_eV": null}, {"charges": "+3/+2", "above_valence_band_eV": null, "below_conduction_band_eV": null}, {"charges": "+2/-2", "above_valence_band_eV": null, "below_conduction_band_eV": null}]}}}, "agreement": "This defect has settled charges or levels only in r²SCAN, so no other functional confirms them.", "explaining_quantities": {"about": "These are for the first supercell, and the charges that came out stable, except those whose energy is only an estimate. Each functional relaxes from the last one's structure, and stops once it's predicted to gain under 8 meV more (16 in r²SCAN, after its first step), so distances may be a few hundredths of an Å off its own minimum, or still the last one's. One k-point can split bonds that should be equal, by as much as 6% for a soft centre in a narrow gap, and so a splitting of that size doesn't show a real distortion. A guest's move off its site may be false too. Orbitals are Kohn–Sham ones at the supercell's one k-point, which misses the band edges, and count from that functional's own valence-band top with no correction for the cell's charge, so they aren't transition levels. The nearest atoms needn't all be bonded.", "host_band_edges_on_r²SCAN's_structure_with_the_mean_potentials_aligned": {"r²SCAN": {"valence_band_top_eV": 0.0, "conduction_band_bottom_eV": 1.58}, "HSE06": {"valence_band_top_eV": -0.42, "conduction_band_bottom_eV": 1.85}}, "host_static_permittivity_in_r²SCAN_principal_values": [33.6, 38.1, 57.0], "r²SCAN": {"moments_and_shares": "within VASP's atomic spheres", "nearest_atoms_of_the_replaced_atom_Å": {"N": [2.04, 2.05, 2.05, 2.06, 2.14, 2.14]}, "by_charge": {"+4": {"is_settled": false, "nearest_atoms_Å": {"N": [2.23, 2.24, 2.43, 2.52, 2.53, 2.63, 2.71]}, "guest_off_its_site_Å": 2.39, "largest_move_of_a_host_atom_Å": 1.4, "the_cell's_moment_μB": 0, "highest_filled_orbital": {"eV": -0.22, "percent_on_the_guest": 1}, "lowest_empty_orbital": {"eV": 1.69, "percent_on_the_guest": 1}}, "+3": {"is_settled": false, "nearest_atoms_Å": {"N": [2.19, 2.19, 2.21, 2.21, 2.31, 2.31]}, "guest_off_its_site_Å": 0.17, "largest_move_of_a_host_atom_Å": 0.94, "the_cell's_moment_μB": 1, "moment_on_the_guest_μB": 0.07, "highest_filled_orbital": {"eV": -0.27, "percent_on_the_guest": 2}, "lowest_empty_orbital": {"eV": 0.59, "percent_on_the_guest": 15}}, "+2": {"is_settled": false, "nearest_atoms_Å": {"N": [2.27, 2.28, 2.3, 2.3, 2.39, 2.4]}, "guest_off_its_site_Å": 0.27, "largest_move_of_a_host_atom_Å": 0.77, "the_cell's_moment_μB": 0, "highest_filled_orbital": {"eV": -0.27, "percent_on_the_guest": 0}, "lowest_empty_orbital": {"eV": 0.88, "percent_on_the_guest": 0}}, "+1": {"is_settled": false, "nearest_atoms_Å": {"N": [2.27, 2.27, 2.29, 2.29, 2.38, 2.38]}, "guest_off_its_site_Å": 0.24, "largest_move_of_a_host_atom_Å": 0.71, "the_cell's_moment_μB": 1, "moment_on_the_guest_μB": 0.0, "highest_filled_orbital": {"eV": 0.16, "percent_on_the_guest": 0}, "lowest_empty_orbital": {"eV": 1.33, "percent_on_the_guest": 0}}, "-2": {"is_settled": false, "no_atom_moved_in_this_functional": true, "nearest_atoms_Å": {"N": [2.19, 2.19, 2.24, 2.24, 2.31, 2.31]}, "guest_off_its_site_Å": 0.01, "largest_move_of_a_host_atom_Å": 0.23, "the_cell's_moment_μB": 0, "highest_filled_orbital": {"eV": -0.21, "percent_on_the_guest": 1}, "lowest_empty_orbital": {"eV": 2.11, "percent_on_the_guest": 0}}}}, "HSE06": {"moments_and_shares": "Hirshfeld's and Voronoi's, in our DFT code", "nearest_atoms_of_the_replaced_atom_Å": {"N": [2.04, 2.05, 2.05, 2.06, 2.14, 2.14]}, "by_charge": {"+4": {"is_settled": false, "nearest_atoms_Å": {"N": [2.23, 2.23, 2.43, 2.53, 2.54, 2.68, 2.72]}, "guest_off_its_site_Å": 2.36, "largest_move_of_a_host_atom_Å": 1.43, "the_cell's_moment_μB": 0, "highest_filled_orbital": {"eV": -0.21, "percent_on_the_guest": 0}, "lowest_empty_orbital": {"eV": 2.52, "percent_on_the_guest": 0}}, "+3": {"is_settled": false, "nearest_atoms_Å": {"N": [2.19, 2.19, 2.2, 2.2, 2.32, 2.32]}, "guest_off_its_site_Å": 0.18, "largest_move_of_a_host_atom_Å": 0.95, "the_cell's_moment_μB": 1, "moment_on_the_guest_μB": 0.08, "highest_filled_orbital": {"eV": -0.29, "percent_on_the_guest": 0}, "lowest_empty_orbital": {"eV": 1.5, "percent_on_the_guest": 8}}, "+2": {"is_settled": false, "nearest_atoms_Å": {"N": [2.28, 2.28, 2.31, 2.32, 2.38, 2.39]}, "guest_off_its_site_Å": 0.26, "largest_move_of_a_host_atom_Å": 0.79, "the_cell's_moment_μB": 0, "highest_filled_orbital": {"eV": -0.29, "percent_on_the_guest": 0}, "lowest_empty_orbital": {"eV": 1.93, "percent_on_the_guest": 0}}, "-2": {"is_settled": false, "nearest_atoms_Å": {"N": [2.19, 2.19, 2.25, 2.25, 2.31, 2.31]}, "guest_off_its_site_Å": 0.01, "largest_move_of_a_host_atom_Å": 0.24, "the_cell's_moment_μB": 0, "highest_filled_orbital": {"eV": -0.25, "percent_on_the_guest": 0}, "lowest_empty_orbital": {"eV": 2.82, "percent_on_the_guest": 0}}}}, "DD-RSH-CAM": {"moments_and_shares": "Hirshfeld's and Voronoi's, in our DFT code", "nearest_atoms_of_the_replaced_atom_Å": {"N": [2.04, 2.05, 2.05, 2.06, 2.14, 2.14]}, "by_charge": {"+4": {"is_settled": false, "nearest_atoms_Å": {"N": [2.22, 2.22, 2.42, 2.53, 2.54, 2.68, 2.72]}, "guest_off_its_site_Å": 2.35, "largest_move_of_a_host_atom_Å": 1.43, "the_cell's_moment_μB": 0, "highest_filled_orbital": {"eV": -0.2, "percent_on_the_guest": 0}, "lowest_empty_orbital": {"eV": 2.59, "percent_on_the_guest": 1}}, "+3": {"is_settled": false, "nearest_atoms_Å": {"N": [2.19, 2.19, 2.2, 2.2, 2.31, 2.32]}, "guest_off_its_site_Å": 0.18, "largest_move_of_a_host_atom_Å": 0.96, "the_cell's_moment_μB": 1, "moment_on_the_guest_μB": 0.08, "highest_filled_orbital": {"eV": -0.29, "percent_on_the_guest": 0}, "lowest_empty_orbital": {"eV": 1.64, "percent_on_the_guest": 8}}, "+2": {"is_settled": false, "nearest_atoms_Å": {"N": [2.28, 2.28, 2.32, 2.32, 2.38, 2.39]}, "guest_off_its_site_Å": 0.26, "largest_move_of_a_host_atom_Å": 0.79, "the_cell's_moment_μB": 0, "highest_filled_orbital": {"eV": -0.29, "percent_on_the_guest": 0}, "lowest_empty_orbital": {"eV": 2.07, "percent_on_the_guest": 0}}, "-2": {"is_settled": false, "nearest_atoms_Å": {"N": [2.19, 2.19, 2.25, 2.25, 2.31, 2.31]}, "guest_off_its_site_Å": 0.01, "largest_move_of_a_host_atom_Å": 0.23, "the_cell's_moment_μB": 0, "highest_filled_orbital": {"eV": -0.25, "percent_on_the_guest": 0}, "lowest_empty_orbital": {"eV": 2.86, "percent_on_the_guest": 0}}}}}, "structure": {"host": {"relaxed_in": "r²SCAN", "relaxed_by": "our DFT code", "cell": {"a": 3.872, "b": 10.262, "c": 10.298}, "sites": [["Ta", "4c", 0, 0.1966, 0.25], ["Ta", "8f", 0, 0.1334, 0.56], ["N", "4c", 0, 0.763, 0.25], ["N", "8f", 0, 0.047, 0.1187], ["N", "8f", 0, 0.3079, 0.0741]], "starting_structure": "a measured one from the Crystallography Open Database"}, "defect_in_r²SCAN": {"supercell_vectors_Å": [[0.0, -10.262, 0.0], [0.0, 0.0, 10.298], [-9.681, -5.131, 0.0]], "the_16_nearest_atoms_from_the_guest_by_charge_Å": {"+4, not settled": [["N", -1.67, 0.12, -1.48], ["N", -1.7, 0.12, 1.45], ["N", 0.49, 2.38, -0.02], ["N", 2.14, 0.22, 1.3], ["N", 2.13, 0.21, -1.34], ["N", 0.3, -2.05, 1.62], ["N", 0.31, -2.1, -1.68], ["Ta", 2.4, 1.81, -0.02], ["Ta", -1.68, -1.73, 2.01], ["Ta", -1.68, -1.73, -2.05], ["N", -1.69, -2.74, -0.02], ["Ta", 2.25, -1.65, 1.99], ["Ta", 2.25, -1.65, -2.02], ["Ta", 0.19, -3.5, -0.02], ["N", 0.19, 1.75, 3.17], ["N", 2.16, -2.92, -0.02]], "+3, not settled": [["N", 2.07, 0.73, 0.0], ["N", -2.06, 0.75, 0.0], ["N", 0.0, 0.88, -2.03], ["N", 0.0, 0.88, 2.03], ["N", 0.01, -2.22, -0.62], ["N", 0.01, -2.24, 0.57], ["Ta", -1.98, 1.55, -1.96], ["Ta", -1.99, 1.55, 1.95], ["Ta", 2.0, 1.55, 1.96], ["Ta", 2.0, 1.55, -1.96], ["Ta", 0.0, -0.63, 3.44], ["Ta", 0.0, -0.63, -3.44], ["Ta", 3.9, -0.14, 0.0], ["Ta", -3.9, -0.14, 0.0], ["N", -1.97, -0.25, 3.38], ["N", -1.97, -0.25, -3.38]], "+2, not settled": [["N", 2.01, 1.06, 0.01], ["N", -2.01, 1.07, 0.01], ["N", 0.03, -1.46, -1.77], ["N", 0.01, -1.45, 1.78], ["N", 0.01, 1.42, -1.92], ["N", 0.0, 1.42, 1.93], ["Ta", 0.0, -0.11, -3.19], ["Ta", 0.0, -0.11, 3.21], ["Ta", -1.96, 2.01, -1.91], ["Ta", -1.96, 2.01, 1.92], ["Ta", 1.98, 2.01, -1.91], ["Ta", 1.98, 2.01, 1.93], ["Ta", 0.02, -3.35, -1.78], ["Ta", 0.01, -3.34, 1.8], ["Ta", 3.85, 0.27, 0.0], ["Ta", -3.85, 0.27, 0.01]], "+1, not settled": [["N", 2.02, 1.04, 0.0], ["N", -2.01, 1.05, 0.0], ["N", 0.01, -1.5, 1.73], ["N", 0.01, -1.49, -1.73], ["N", 0.0, 1.37, 1.94], ["N", 0.01, 1.37, -1.95], ["Ta", 0.0, -0.26, 3.23], ["Ta", 0.0, -0.26, -3.23], ["Ta", -1.93, 1.97, 1.92], ["Ta", -1.93, 1.96, -1.93], ["Ta", 1.95, 1.96, 1.93], ["Ta", 1.95, 1.96, -1.93], ["Ta", 0.01, -3.38, 1.79], ["Ta", 0.01, -3.38, -1.79], ["Ta", 3.85, 0.24, 0.0], ["Ta", -3.85, 0.25, 0.0]], "-2, not settled": [["N", 0.02, -1.6, -1.48], ["N", 0.02, -1.61, 1.49], ["N", 2.06, 0.87, 0.0], ["N", -2.06, 0.88, 0.0], ["N", 0.0, 1.23, 1.96], ["N", 0.01, 1.23, -1.96], ["Ta", -1.92, 1.74, -1.95], ["Ta", -1.93, 1.75, 1.95], ["Ta", 1.94, 1.74, 1.95], ["Ta", 1.94, 1.75, -1.95], ["Ta", 0.01, -0.68, 3.22], ["Ta", 0.01, -0.68, -3.22], ["N", -1.93, -0.06, -3.35], ["N", -1.93, -0.06, 3.35], ["N", 1.96, -0.06, -3.35], ["N", 1.96, -0.06, 3.35]]}}}, "notes": {"on all the methods": ["Charges from +4 to −2 were calculated, in a supercell of 80 atoms whose images lie 10.3 Å apart. There, at one mean-value k-point, away from Γ, VASP relaxed 124 defect structures with PBEsol, and then, with r²SCAN, the best at each charge that the defect held. A relaxation stops, often at its first step in the second functional, once it is predicted to gain under 4 meV more in the first or 8 meV in the second (16 after its first step), and that gain is counted. One that runs out of steps may have up to 50 meV left. The size correction (after Kumagai and Oba) uses a static permittivity of 34 to 57 by axis. Of the structures in PBEsol, 52 began from random distortions on the reported site, at charges of +4, +3, +2, +1 and −2, and 43 of these came to no usable end. Where PBEsol left other forms near the best there, the lowest few were relaxed in r²SCAN too. Last, one in PBEsol began from the best structure of a nearby charge. That stage, with its finds carried to nearby charges, lowered the first supercell's own state by 1.23 eV at +2, 1.40 eV at +1 and 1.41 eV at 0. Each of two sites of Ta had its own search through the charges. The numbers here are for the site Ta1, on which the defect costs least in PBEsol at a charge of −2.", "The levels on the other site are only for information, and are from r²SCAN's energies in the first supercell, counted from HSE06's valence-band top. On Ta2 it costs 0.31 eV more in mid-gap, and has (0/−1) not settled; (−1/−2) at 0.25 eV. So a lower state on another site may have been missed.", "At a charge of +4 it has moved so far that it is really an interstitial beside a vacancy.", "This Y has no valence electron left to give once the defect's charge is −2, so at +2 and +4 the further holes are on the host's atoms.", "Only the nearest neighbours are listed, so longer bonds may be left out.", "An element's sites are numbered in the order in which the structure lists them.", "Every value leaves out spin–orbit coupling, which in r²SCAN hardly changes the host's gap.", "The host was relaxed with its symmetry kept. On a coarser k-mesh that both codes took, VASP's gap with the supercell's PAW files differs from our DFT code's in HSE06 by −0.074 eV (−3.2%), and in DD-RSH-CAM by −0.147 eV (−6.4%). The conduction-band bottom is set by our DFT code's gap, so depths below it from VASP's cells would change by as much against VASP's own.", "DD-RSH-CAM's share of exact exchange comes from the electronic permittivity in r²SCAN, and wasn't made self-consistent. Fitted to the screening in the random-phase approximation on r²SCAN's bands, its inverse range is 1.43 Å⁻¹.", "The search can still miss a lower structure. In 91 settled defects of a random sample, twelve further random starting structures at each charge that they held lowered the least energy at some Fermi level by over 0.1 eV in 11, in r²SCAN's first supercell. The median of those falls was 0.4 eV (17% of the gap), and the largest 1.9 eV. Counting unstable charges too, 27 of 424 states fell by over 0.1 eV. This record's values include no such further random structures.", "To scale any error here, 0.1 eV is 4.4% of this crystal's gap in HSE06. The tests and other runs of ours that the methods' notes cite mostly used earlier builds of the programs."], "on r²SCAN": ["Aligned by the mean electrostatic potential, HSE06's valence-band top lies 0.42 eV below r²SCAN's, and its conduction-band bottom 0.26 eV above r²SCAN's, whose gap is 1.58 eV with the supercell's settings. Unless it is said below, a deep level stays put while those edges move, so its depth changes by that edge's shift.", "With r²SCAN, VASP also relaxed the states that are stable or nearly so in a larger supercell, of 160 atoms whose images lie 12.9 Å apart, and corrected them likewise. That changed their energies by +0.11 eV at +4, −0.57 eV at +3, +0.44 eV at +2, +0.40 eV at +1, +0.32 eV at 0 and −0.02 eV at −2. The results include those changes, while the structures and the relaxation that follows a capture are the first cell's. Any other charge takes the change of the nearest one that was repeated. Counting from the valence-band top, the first cell alone gave (+4/+2) at 0.10 eV; (+2/+1) at 0.88 eV; (+1/−2) unsettled at 0.99 eV. A still larger cell might move (+4/+3) and (+3/+2) by up to as much again, either way.", "At a charge of −2, it has 6 N at 2.19 to 2.31 Å, where Ta had 6 N at 2.05 to 2.14 Å. At a charge of +1, with one unpaired electron and 77% of the atoms' spin on two N, it has 6 N at 2.27 to 2.38 Å, where Ta had 6 N at 2.05 to 2.14 Å, and 2 N atoms have moved 0.7 Å away from the defect's site, and two N have formed a bond of 1.36 Å. At a charge of +2, it has 6 N at 2.27 to 2.40 Å, where Ta had 6 N at 2.05 to 2.14 Å, and lies 0.3 Å off the site, and 2 N atoms have moved 0.8 Å away from the defect's site, and two N have formed a bond of 1.25 Å. At a charge of +3, with one unpaired electron and 61% of the atoms' spin on two N, it has 6 N at 2.19 to 2.31 Å, where Ta had 6 N at 2.05 to 2.14 Å, and 2 N atoms have moved 0.9 Å off their sites, and two N have formed a bond of 1.19 Å. At a charge of +4, it has 7 N at 2.23 to 2.71 Å, where Ta had 6 N at 2.05 to 2.14 Å (of which 3 N are now 3.77 to 3.83 Å away), and lies 2.4 Å off the site, and one N atom has moved 1.4 Å off its site, and two N have formed a bond of 1.31 Å.", "By these energies the crystal can't form from N₂ at 1000 K and 1 bar (−1.03 eV for N), so the growth that needs the least of that gas is taken, whether or not it is the best.", "The following capture's numbers are only for information, and aren't settled, since the energy of one of its two charges isn't. At a charge of 0 the defect can capture a hole from the valence-band top, which frees 1.23 eV. The atoms then move, by 2.3 amu^½ Å in mass-weighted distance, and give 0.71 eV to phonons, so the emission peaks at 0.53 eV. Of that relaxation, 0.12 eV is the correction for the cell's size, mostly for the ions' polarisation beyond it. The motion and its forces are only those within the cell. By the forces that set off that motion, the phonons' mean energy is 74 meV, and so the Huang–Rhys factor is 9.5. That makes the band 0.54 eV wide at half its height in the cold, and 0.57 eV at 300 K. The two states' parabolas cross 0.10 eV up, which is the classical barrier to capture without light. Any error in HSE06's gap passes into these energies. This capture is at the level (+1/0), 1.23 eV above the valence-band top and 1.04 eV below the conduction-band bottom. That isn't among the levels above, since the state at a charge of 0 misses being stable by 0.39 eV where it comes nearest. In that state, it has 6 N at 2.26 to 2.37 Å, where Ta had 6 N at 2.05 to 2.14 Å, and two N have formed a bond of 1.46 Å.", "That near the valence-band top, and at so high a charge, (+4/+3) may not lie in the gap at all, given the error of the correction for the cell's size.", "These further numbers aren't settled. By r²SCAN's own states, at +4, +3, +2, +1, 0 and −2, (+1/−2) lies 0.85 eV above the valence-band top. At a charge of −1 the search for a trapped hole found one that is bound by 0.10 eV, but only 19% of it lies on its leading atom. The distortion that traps the hole costs 0.47 eV, so that its light would peak at 1.71 eV.", "The closed shell at a charge of 0 came out unstable beside a stable open one, from whose structure it may not have been started. So a lower form or spin of it may have been missed, and its energy and levels aren't settled. That charge may be the lowest in mid-gap, so the energy there isn't settled. A charge of −1 may be stable too, since there is only a bound on its energy.", "These numbers aren't settled, and are only for information. The charges that came out stable are +4, +3, +2, +1 and −2. With the Fermi level at the valence-band top, the formation energy came out at 3.79 eV at a charge of 0. Counted from the valence-band top, the runs put the level (+1/−2) at 0.85 eV. In mid-gap the formation energy came out at 2.83 eV.", "The level (+4/+3) lies inside r²SCAN's own valence band, and would leave the gap if it moved with that edge to HSE06's. The level (+3/+2) lies inside r²SCAN's own valence band, and would leave the gap if it moved with that edge to HSE06's. The charge +3 is stable by only 0.09 eV, which is within this method's error, so it may not be stable at all. Where Y has a partly filled d shell, its levels are less sure, since r²SCAN misplaces such a shell.", "The chemical potentials rest on energies at 0 K in r²SCAN, by our DFT code, of the elements, the host and any competing phases, each relaxed within its symmetry and searched for lower magnetic states in small cells. Those phases were picked from lists of known and predicted crystals by earlier calculations and learned potentials' estimates, so one may have been missed. Unmeasured cells that seem to be only the host with a little of the guest weren't counted.", "The potentials depend on a compound of which our lists have no measured structure. If it isn't really so stable, the defect would usually cost less."], "on HSE06": ["Our DFT code then relaxed the perfect cell and six of the defect's structures in HSE06, on the same lattice. The perfect cell's atoms moved by up to 0.01 Å, which gained 0.03 eV, and the defect's structures were given the same moves beforehand. The valence-band top and the gap of 2.27 eV are HSE06's by our DFT code for the crystal's own cell, whose atoms were relaxed likewise, but on a k-mesh and with its symmetry kept. That hardly changed the gap.", "The study in r²SCAN has these doubts. The closed shell at a charge of 0 came out unstable beside a stable open one, from whose structure it may not have been started. So a lower form or spin of it may have been missed, and its energy and levels aren't settled. That charge may be the lowest in mid-gap, so the energy there isn't settled. A charge of −1 may be stable too, since there is only a bound on its energy. The hybrid started only from its structures, so a level beside a charge of 0 isn't settled here either.", "At each structure's end our DFT code searched for a lower electronic state, with the net spin free. The atoms were held in that search, so it can miss a state that is lower only once they have moved. For the states that count it found none more than 0.03 eV lower.", "With r²SCAN, VASP also relaxed the states that are stable or nearly so in a larger supercell, of 160 atoms whose images lie 12.9 Å apart, and corrected them likewise. That changed their energies by +0.11 eV at +4, −0.57 eV at +3, +0.44 eV at +2, +0.40 eV at +1, +0.32 eV at 0 and −0.02 eV at −2. HSE06 wasn't run in that cell, and its energies at those charges are given the same changes. A still larger cell might move a level by up to as much again, either way. Any other charge takes the change of the nearest one that was repeated.", "As the Fermi level rises through the gap, the defect's charge seems to go from +4 to +3, then +2, then −2. (+4/+3) isn't settled, and came out 0.13 eV above the valence-band top and 2.14 eV below the conduction-band bottom. (+3/+2) isn't settled, and came out 0.25 eV above the valence-band top and 2.02 eV below the conduction-band bottom. (+2/−2) isn't settled: at a charge of −1, the search for a trapped hole found, as its lowest, one that has at most a quarter of its orbital on any one atom, and whose depth this method can't give. Whatever that state's energy, the charges 0 and −2 cross 0.78 eV above the valence-band top and 1.49 eV below the conduction-band bottom. The charge of +2 may not be stable at all, since the state at a charge of −1 may lie lower.", "Counting from the valence-band top, the study from r²SCAN's energies, in the same gap, has (+4/+3) at 0.18 eV; (+3/+2) at 0.36 eV; (+2/+1) at 0.84 eV; (+1/−2) unsettled at 0.85 eV. Not all of that study's levels are settled.", "At a charge of −2, it has 6 N at 2.19 to 2.31 Å, where Ta had 6 N at 2.05 to 2.14 Å. At a charge of +2, it has 6 N at 2.28 to 2.39 Å, where Ta had 6 N at 2.05 to 2.14 Å, and lies 0.3 Å off the site, and 2 N atoms have moved 0.8 Å away from the defect's site, and two N have formed a bond of 1.23 Å. At a charge of +3, with one unpaired electron and 65% of the atoms' spin on two N, it has 6 N at 2.19 to 2.32 Å, where Ta had 6 N at 2.05 to 2.14 Å, and 2 N atoms have moved 0.9 to 1.0 Å off their sites, and two N have formed a bond of 1.16 Å. At a charge of +4, it has 6 N at 2.23 to 2.68 Å, where Ta had 6 N at 2.05 to 2.14 Å (of which 3 N are now 3.76 to 3.82 Å away), and lies 2.4 Å off the site, and one N atom has moved 1.4 Å off its site, and two N have formed a bond of 1.29 Å.", "The defect's own relaxation in HSE06 gained 0.07 eV at +4, 0.12 eV at +3, 0.06 eV at +2, 0.06 eV at +1, 0.02 eV at 0 and 0.01 eV at −2.", "The following capture's numbers are only for information, and aren't settled, since one of its two states isn't counted as stable. At a charge of +2 the defect can capture an electron from the conduction-band bottom, which frees 1.27 eV. The atoms then move, by 2.5 amu^½ Å in mass-weighted distance, and give 0.76 eV to phonons, so the emission peaks at 0.51 eV. Of that relaxation, 0.13 eV is the correction for the cell's size, mostly for the ions' polarisation beyond it. The motion and its forces are only those within the cell. By the forces that set off that motion, the phonons' mean energy is 107 meV, and so the Huang–Rhys factor is 7.2. That makes the band 0.67 eV wide at half its height in the cold, and 0.68 eV at 300 K. The two states' parabolas cross 0.08 eV up, which is the classical barrier to capture without light. Any error in HSE06's gap passes into these energies. This capture is at the level (+2/+1), 1.00 eV above the valence-band top and 1.27 eV below the conduction-band bottom. That isn't among the levels above, since the state at a charge of +1 misses being stable by 0.01 eV where it comes nearest. In that state, with one unpaired electron and 72% of the atoms' spin on two N, it has 6 N at 2.27 to 2.38 Å, where Ta had 6 N at 2.05 to 2.14 Å, and 2 N atoms have moved 0.7 Å away from the defect's site, and two N have formed a bond of 1.33 Å.", "That near the valence-band top, and at so high a charge, (+4/+3) and (+3/+2) may not lie in the gap at all, given the error of the correction for the cell's size.", "These further numbers aren't settled. By HSE06's own states, at +4, +3, +2, +1, 0 and −2, (+2/−2) lies 0.99 eV above the valence-band top.", "The search can miss holes that are trapped on separate anions, and the hybrid was given a further start for them only where its notes say so, on one choice of atoms. So a state with several holes may lie lower than any here, by some tenths of an eV or more, which would move or add levels on the valence band's side."], "on DD-RSH-CAM": ["Our DFT code then relaxed the perfect cell and six of the defect's structures in DD-RSH-CAM, on the same lattice. The perfect cell's atoms moved by up to 0.01 Å, which gained 0.04 eV, and the defect's structures were given the same moves beforehand. The valence-band top and the gap of 2.31 eV are DD-RSH-CAM's by our DFT code for the crystal's own cell, whose atoms were relaxed likewise, but on a k-mesh and with its symmetry kept. That widened the gap by 0.01 eV. DD-RSH-CAM's share of exact exchange falls from 100% at short range to 11% at long range, which is the inverse of the crystal's electronic permittivity, and is half way between at 0.3 Å. Where a band edge is made of d levels whose shell isn't full, DD-RSH-CAM's gap can be far too wide: by 1 to 3 eV in the monoxides from MnO to NiO (Liu et al., 2020, J. Phys.: Condens. Matter 32, 015502). In our tests it is 0.7 eV too wide in TiO₂, whose shell is empty, and in LiCoO₂, whose cobalt has no moment, it is 6.5 eV where HSE06 gives 4.2.", "The study in r²SCAN has these doubts. The closed shell at a charge of 0 came out unstable beside a stable open one, from whose structure it may not have been started. So a lower form or spin of it may have been missed, and its energy and levels aren't settled. That charge may be the lowest in mid-gap, so the energy there isn't settled. A charge of −1 may be stable too, since there is only a bound on its energy. The hybrid started only from its structures, so a level beside a charge of 0 isn't settled here either.", "At each structure's end our DFT code searched for a lower electronic state, with the net spin free. The atoms were held in that search, so it can miss a state that is lower only once they have moved. For the states that count it found none more than 0.03 eV lower.", "With r²SCAN, VASP also relaxed the states that are stable or nearly so in a larger supercell, of 160 atoms whose images lie 12.9 Å apart, and corrected them likewise. That changed their energies by +0.11 eV at +4, −0.57 eV at +3, +0.44 eV at +2, +0.40 eV at +1, +0.32 eV at 0 and −0.02 eV at −2. DD-RSH-CAM wasn't run in that cell, and its energies at those charges are given the same changes. A still larger cell might move a level by up to as much again, either way. Any other charge takes the change of the nearest one that was repeated.", "As the Fermi level rises through the gap, the defect's charge seems to go from +4 to +3, then +2, then −2. (+4/+3) isn't settled, and came out 0.07 eV above the valence-band top and 2.24 eV below the conduction-band bottom. (+3/+2) isn't settled, and came out 0.34 eV above the valence-band top and 1.97 eV below the conduction-band bottom. (+2/−2) isn't settled: at a charge of −1, the search for a trapped hole found, as its lowest, one that has at most a quarter of its orbital on any one atom, and whose depth this method can't give. Whatever that state's energy, the charges 0 and −2 cross 0.85 eV above the valence-band top and 1.46 eV below the conduction-band bottom. The charge of +2 may not be stable at all, since the state at a charge of −1 may lie lower.", "Counting from the valence-band top, the study from r²SCAN's energies, in HSE06's gap of 2.3 eV, has (+4/+3) at 0.18 eV; (+3/+2) at 0.36 eV; (+2/+1) at 0.84 eV; (+1/−2) unsettled at 0.85 eV. That puts (+4/+3) 2.09 eV, (+3/+2) 1.92 eV and (+2/+1) 1.44 eV below HSE06's conduction-band bottom. Not all of that study's levels are settled.", "At a charge of −2, it has 6 N at 2.19 to 2.31 Å, where Ta had 6 N at 2.05 to 2.14 Å. At a charge of +2, it has 6 N at 2.28 to 2.39 Å, where Ta had 6 N at 2.05 to 2.14 Å, and lies 0.3 Å off the site, and 2 N atoms have moved 0.8 Å away from the defect's site, and two N have formed a bond of 1.22 Å. At a charge of +3, with one unpaired electron and 66% of the atoms' spin on two N, it has 6 N at 2.19 to 2.32 Å, where Ta had 6 N at 2.05 to 2.14 Å, and 2 N atoms have moved 0.9 to 1.0 Å off their sites, and two N have formed a bond of 1.15 Å. At a charge of +4, it has 6 N at 2.22 to 2.68 Å, where Ta had 6 N at 2.05 to 2.14 Å (of which 3 N are now 3.76 to 3.82 Å away), and lies 2.4 Å off the site, and one N atom has moved 1.4 Å off its site, and two N have formed a bond of 1.28 Å.", "The defect's own relaxation in DD-RSH-CAM gained 0.08 eV at +4, 0.16 eV at +3, 0.08 eV at +2, 0.07 eV at +1, 0.03 eV at 0 and 0.01 eV at −2.", "The following capture's numbers are only for information, and aren't settled, since one of its two states isn't counted as stable. At a charge of +2 the defect can capture an electron from the conduction-band bottom, which frees 1.21 eV. The atoms then move, by 2.5 amu^½ Å in mass-weighted distance, and give 0.77 eV to phonons, so the emission peaks at 0.44 eV. Of that relaxation, 0.13 eV is the correction for the cell's size, mostly for the ions' polarisation beyond it. The motion and its forces are only those within the cell. By the forces that set off that motion, the phonons' mean energy is 107 meV, and so the Huang–Rhys factor is 7.2. That makes the band 0.68 eV wide at half its height in the cold, and 0.69 eV at 300 K. The two states' parabolas cross 0.06 eV up, which is the classical barrier to capture without light. Any error in DD-RSH-CAM's gap passes into these energies. This capture is at the level (+2/+1), 1.10 eV above the valence-band top and 1.21 eV below the conduction-band bottom. That isn't among the levels above, since the state at a charge of +1 misses being stable by 0.03 eV where it comes nearest. In that state, with one unpaired electron and 73% of the atoms' spin on two N, it has 6 N at 2.27 to 2.37 Å, where Ta had 6 N at 2.05 to 2.14 Å, and 2 N atoms have moved 0.7 Å away from the defect's site, and two N have formed a bond of 1.33 Å.", "That near the valence-band top, and at so high a charge, (+4/+3) may not lie in the gap at all, given the error of the correction for the cell's size.", "These further numbers aren't settled. By DD-RSH-CAM's own states, at +4, +3, +2, +1, 0 and −2, (+2/−2) lies 1.07 eV above the valence-band top.", "The search can miss holes that are trapped on separate anions, and the hybrid was given a further start for them only where its notes say so, on one choice of atoms. So a state with several holes may lie lower than any here, by some tenths of an eV or more, which would move or add levels on the valence band's side."]}, "run_times": ["HSE06 single point, with a search for lower states, in our DFT code, 2 runs (80 atoms): 674 to 1,095 s each on 8 vCPUs (AMD EPYC, Intel Xeon).", "HSE06 relaxation, with a search for lower states, in our DFT code, 7 runs (80 atoms): 453 to 4,213 s each on 8 vCPUs (AMD EPYC, Intel Xeon).", "HSE06 band edges of the host in our DFT code (16 atoms): 33 s on 16 vCPUs (AMD EPYC).", "HSE06 relaxation of the host's own cell in our DFT code (16 atoms): 104 s on 8 vCPUs (AMD EPYC).", "HSE06 band edges of the host in our DFT code (16 atoms): 78 s on 8 vCPUs (AMD EPYC).", "DD-RSH-CAM single point, with a search for lower states, in our DFT code, 2 runs (80 atoms): 1,026 to 1,794 s each on 8 vCPUs (AMD EPYC, Intel Xeon).", "DD-RSH-CAM relaxation, with a search for lower states, in our DFT code, 7 runs (80 atoms): 1,062 to 7,129 s each on 8 vCPUs (AMD EPYC, Intel Xeon).", "DD-RSH-CAM band edges of the host in our DFT code (16 atoms): 43 s on 16 vCPUs (AMD EPYC).", "DD-RSH-CAM relaxation of the host's own cell in our DFT code (16 atoms): 138 s on 8 vCPUs (AMD EPYC).", "DD-RSH-CAM band edges of the host in our DFT code (16 atoms): 245 s on 8 vCPUs (Intel Xeon).", "HSE06 single point of a reference in our DFT code, 2 runs (1 to 2 atoms): 34 to 66 s each on 8 vCPUs (AMD EPYC, Intel Xeon).", "r²SCAN single point, with a search for lower states, in our DFT code, 6 runs (80 atoms): 65 to 607 s each on 8 vCPUs (AMD EPYC, Intel Xeon).", "r²SCAN single point of a reference in our DFT code, 2 runs (1 to 2 atoms): 5 to 10 s each on 8 vCPUs (AMD EPYC, Intel Xeon).", "G₀W₀ of the host in our DFT code (16 atoms): 69 s on 16 vCPUs (Intel Xeon).", "G₀W₀ of a doped supercell in our DFT code (80 atoms): 95 s on 16 vCPUs (AMD EPYC)."]}